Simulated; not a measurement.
{"formula": "CaPtSn", "space_group": "Pnma", "property": "surface energy and work function", "of": {"face": "(0 0 1)", "termination": "Ca, with Pt at 0.66 Å beneath it as cut"}, "method": {"name": "r²SCAN on a slab", "program": "dft", "known_error": "In our r²SCAN tests, work functions were 0.2 eV too low on average and up to 0.7 (37 faces of 16 crystals), and five elements' mean surface energies within 21% of measurement; compounds' are untested."}, "notes": ["The surface stress is rough: in our test on one face of a metal, it went from 0.8 to 1.9 N/m with the mesh and the thickness.", "The cut breaks 17.7 Ca–Sn (3.27 to 3.28 Å), 11.8 Ca–Pt (3.16 Å), 5.9 Ca–Ca (3.81 Å) and 5.9 Pt–Sn (2.70 Å) bonds per nm², for the two new faces together.", "The slab is bare and stoichiometric. A learned potential (PET-OMat) chose its cut and starting positions, from which r²SCAN relaxed it. A reconstruction may have been missed, and no other thickness was tried.", "The values leave out spin–orbit coupling."], "values": {"surface_energy_J_per_m2": 1.1, "work_function_eV": 3.06, "tensile_surface_stress_averaged_over_directions_N_per_m": 1.0, "outer_atoms_move_out_from_slab_middle_A": {"Ca": -0.13}}, "structure": {"cell": {"a": 7.352, "b": 4.607, "c": 7.93}, "sites": [["Ca", "4c", 0.0186, 0.25, 0.187], ["Pt", "4c", 0.2909, 0.25, 0.8961], ["Sn", "4c", 0.1681, 0.25, 0.5755]], "relaxed_in": "r²SCAN", "starting_structure": "a calculated one from the Materials Project", "slab": {"atoms": 24, "thickness_A": 15.9, "surface_cell": {"a": 4.61, "b": 7.35, "gamma": 90.0}}}, "ground_state": {"method": "r²SCAN", "program": "dft", "energy_above_hull_meV_per_atom": 0, "magnetic_order": "none"}, "run_times": {"this_property": ["The learned potential PET-OMat, first guess at the structure, which DFT may not use (12 atoms): 17 s on 4 vCPUs (AMD EPYC).", "The learned potential PET-OMat, screening and relaxations of candidate slabs, 3 runs (at most 112 atoms): from 27 s (1 face) to 3.5 min (14 faces) on 16 vCPUs (AMD EPYC), summing to 4.5 min.", "r²SCAN relaxation in a fixed cell, 3 runs (24 atoms, cell with vacuum): from 32 s (32 k-points, 5 steps) to 55 s (40 k-points, 5 steps) on 16 vCPUs (AMD EPYC), summing to 2.0 min.", "r²SCAN single point, 6 runs: from 19 s (12 atoms, 756 k-points) to 83 s (24 atoms, 96 k-points, cell with vacuum) on 16 vCPUs (AMD EPYC), summing to 3.9 min.", "Together these used 2.8 vCPU-hours.", "These runs were for 3 cuts of its faces together."]}}